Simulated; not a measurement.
{"formula": "CaZn(SO4)2", "space_group": "C2/m", "property": "effective masses", "method": {"name": "r²SCAN without spin–orbit coupling or phonons, as the bare bands' conductivity masses, averaged over each edge's carriers at 300 K", "program": "The DFT code and BoltzTraP2 26.3.1", "known_error": "In our tests against HSE06 with spin–orbit coupling, r²SCAN's mean masses were 8% off for the electrons of 12 semiconductors and 13% off for the holes of nine, which were mostly too light."}, "notes": ["A carrier's mass is the harmonic mean over directions.", "The distance to the next band is the least at one k-point, among the states within 0.1 eV of the edge.", "Coordinates of k are in the reciprocal axes of the conventional cell.", "The remaining notes are on the crystal's structure and ground state.", "The gap in r²SCAN is typically 20 to 30% too narrow, by our tests."], "structure": {"cell": {"a": 7.987, "b": 5.249, "c": 7.062, "beta": 92.79}, "sites": [["Ca", "2a", 0, 0, 0], ["Zn", "2c", 0, 0, 0.5], ["S", "4i", 0.3626, 0, 0.7288], ["O", "4i", 0.2468, 0, 0.5628], ["O", "4i", 0.2806, 0, 0.9106], ["O", "8j", 0.0287, 0.2682, 0.276]], "relaxed_in": "r²SCAN", "starting_structure": "a calculated one, made by putting other elements into a structure from the Materials Project or the Crystallography Open Database and relaxing it with the learned potential PET-OMat"}, "values": {"electron_mass_mₑ": 0.56, "electron_masses_by_direction_mₑ": {"along b": 0.47, "at 17° from the normal to the bc plane": 0.59, "at 17° from c": 0.64}, "electron_density_of_states_mass_mₑ": 0.55, "effective_density_of_conduction_states_at_300_K_per_cm3": 1e+19, "conduction_bottom_at": "Γ", "distance_to_the_next_conduction_band_eV": 1.22, "hole_mass_mₑ": 2.8, "hole_masses_by_direction_mₑ": {"along b": 1.7, "at 17° from [10−1]": 2.5, "at 23° from the normal to the ab plane": 11}, "hole_density_of_states_mass_mₑ": 3.8, "effective_density_of_valence_states_at_300_K_per_cm3": 1.9e+20, "valence_top_at": "zone-boundary point k = (1, 0, 0)", "distance_to_the_next_valence_band_eV": 0.07}, "ground_state": {"method": "r²SCAN", "program": "dft", "energy_above_hull_meV_per_atom": 16, "magnetic_order": "none"}, "run_times": {"this_property": ["r²SCAN single point with band energies (12 atoms, 60 k-points, bands at 105 k-points): 20 s on 4 vCPUs (AMD EPYC).", "r²SCAN single point with band energies, 4 runs (12 atoms, 60 k-points): from 8 s (bands at 298 k-points) to 13 s (bands at 320 k-points) on 16 vCPUs (AMD EPYC), summing to 42 s.", "BoltzTraP2, band interpolation and Boltzmann transport (12 atoms, 4 bands, 620 irreducible k-points): 8 s on 4 vCPUs (Intel Xeon).", "Together these used 13 vCPU-minutes."]}}